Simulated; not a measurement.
{"formula": "Sc3IrC4", "space_group": "C2/m", "property": "Seebeck coefficient against doping and temperature", "of": {"carriers": "holes"}, "method": {"name": "Boltzmann equation at a constant relaxation time, on HSE06's bands with spin–orbit coupling, as our own script fitted them to its levels and r²SCAN's", "program": "The DFT code and BoltzTraP2 26.3.1", "known_error": "In our tests on five undoped semimetals at 300 K, it had the wrong sign in two, and missed the measured coefficients by 8 to 79 μV/K, while it gave another, Fe₂VAl, a false gap of about 1 eV. In later tests with the DFT code on ScAs and WSi₂, whose bands overlap by over 1 eV, it had the right signs, and missed their small coefficients by up to 7 μV/K. Our only test on a doped crystal whose bands overlap by over 0.1 eV in r²SCAN was Cu₃SbSe₄, which is really a semiconductor, and there it missed measured coefficients by up to 370 μV/K."}, "notes": ["BoltzTraP2 interpolated the bands from 601 k-points that symmetry leaves distinct, and misses further points near the edges by about 16 meV.", "Each mass is that of one parabolic band with as many holes and the same conductivity or Seebeck coefficient. Those are of the holes alone, and count the undoped crystal's own among them.", "The values without an axis are for grains of all orientations side by side. In so low a symmetry the axes are the conductivity's principal ones, which are found anew at each doping and temperature.", "While one sign of carrier conducts, the coefficient depends on how the relaxation time changes with energy, and not on its length. The second set of values has scattering in proportion to the density of states, which in doped crystals missed measurements by more, nearly always falling short, and sometimes had the wrong sign. Among undoped semimetals it had the measured sign in CoSi, NbP, NbAs, TaAs and ScAs, but on r²SCAN's bands not in Fe₂VAl.", "Doping only moves the Fermi level in the static crystal's bands, which is crude at 10²¹ per cm³. Phonon drag and polarons are left out, and whether the crystal can be so doped or so heated isn't calculated."], "caution": "Some of these results are doubtful; see the notes after them.", "values": {"seebeck_coefficient_microvolt_per_K": null}, "structure": {"cell": {"a": 5.606, "b": 12.228, "c": 5.605, "beta": 104.78}, "sites": [["Sc", "4g", 0, 0.1896, 0], ["Sc", "4h", 0, 0.3087, 0.5], ["Sc", "4i", 0.238, 0, 0.7629], ["Ir", "4i", 0.271, 0, 0.2713], ["C", "8j", 0.081, 0.3713, 0.9186], ["C", "8j", 0.0816, 0.1277, 0.4188]], "relaxed_in": "r²SCAN", "starting_structure": "a measured one from the Crystallography Open Database"}, "ground_state": {"method": "r²SCAN", "program": "dft", "energy_above_hull_meV_per_atom": 0, "magnetic_order": "none"}, "notes_on_the_results": {"notes": ["The fit to HSE06's levels misses by more than our check allows. The interpolation misses further points near the edges by about 16 meV, which is more than our check allows. So the figures are only a guide, and aren't counted as this crystal's values.", "The bands are r²SCAN's, corrected by a fit to HSE06's own levels at 64 k-points. Near the edges the fit misses a point that is left out of it by about 72 meV, on average.", "The bands have an overlap of 0.29 eV, against an overlap of 0.26 eV in r²SCAN with spin–orbit coupling. A narrow gap or an overlap can change much with the method, and these results with it. HSE06 was made self-consistent on a thin k-mesh, which can widen a narrow gap by about 0.05 eV.", "Within 0.3 eV of their top, the valence bands have maxima at Γ (one valley), at a point near k = (0.11, 0, 0.14) (2 valleys, 0.06 eV lower) and at a point near k = (0, 0.36, 0.5) (2 valleys, 0.12 eV lower). Here k is in the reciprocal axes of the conventional cell. Near the valence band's top the fit misses one of HSE06's own levels by 62 meV, so a valley there may be only the fit's, and the holes' masses and coefficients may be well off. Valleys with a barrier of under 15 meV between them count as one.", "If the real crystal has a gap, even HSE06 may leave it too narrow or closed, since the structure was relaxed without one, which can move the bonds that set it.", "The undoped crystal's own electrons and holes change the coefficient by 10 μV/K or more up to 10²¹ per cm³ at 300 K, up to 10²¹ at 600 K and up to 10²¹ at 900 K, and the second set's often at heavier doping and lower temperature too. Those values hang on the overlap, and on giving electrons and holes the same relaxation time.", "The undoped values hang on the overlap, and the coefficient above all on the assumption that electrons and holes have the same relaxation time.", "The highest power factor is sought among the dopings of 10¹⁷ to 10²¹ per cm³ that give the coefficient the carriers' own sign, and leave the Fermi level within 0.5 eV of the overlap. At 300, 600 and 900 K it is still rising at one of those limits. At 300, 600 and 900 K its coefficient is under 100 μV/K in size, so the carriers' own conduction of heat would leave a poor thermoelectric."]}, "run_times": {"this_property": ["r²SCAN+SOC single point with band energies, 10 runs (16 atoms, 288 k-points): from 24 s (bands at 15 k-points) to 58 s (bands at 98 k-points) on 16 vCPUs (AMD EPYC), summing to 7.5 min.", "Gaussian-process model of a hybrid's correction to the bands, 5 runs: 2 s each on 4 vCPUs (AMD EPYC), summing to 10 s.", "HSE06+SOC single point with band energies, 4 runs (16 atoms, 3×3×3 k-mesh, light settings): from 81 s (bands at 12 k-points) to 1.8 min (bands at 18 k-points) on 16 vCPUs (AMD EPYC), summing to 6.0 min.", "BoltzTraP2, band interpolation and Boltzmann transport (16 atoms, 8 bands, 601 irreducible k-points): 8 s on 4 vCPUs (AMD EPYC).", "BoltzTraP2, band interpolation and search for valleys (16 atoms, 8 bands, 601 irreducible k-points): 6 s on 4 vCPUs (AMD EPYC).", "Together these used 3.6 vCPU-hours."]}}